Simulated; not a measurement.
{"formula": "MnPd4Al", "space_group": "C2/m", "property": "plasma frequency and Fermi velocity", "method": {"name": "r²SCAN", "program": "The DFT code and BoltzTraP2 26.3.1", "known_error": "In our tests on 28 metals, its plasma frequencies missed the measured ones by 13% in the median and were mostly too high, most of all in the magnets Fe and FeSn, at 1.7 and 2.6 times the measured."}, "notes": ["BoltzTraP2 interpolated the bands from 13300 irreducible k-points. The sums over the Fermi surface are at 300 K, without spin–orbit coupling, averaged over magnetic domains. The plasma frequency is Drude's, unscreened. All electrons are taken to have one mean free path λ, which isn't calculated. Correlations that make electrons heavier are left out.", "These are the figures of the magnetic order that is given, and can change much with that order.", "The remaining notes are on the crystal's structure and ground state.", "r²SCAN can give a metal moments that are too large, or that the real one lacks, and can choose the wrong order."], "caution": "The crystal's structure or ground state is in some doubt; see the notes after the results.", "values": {"plasma_frequency_eV": 4.85, "rms_fermi_velocity_1e5_m_per_s": 6.53, "resistivity_times_mean_free_path_1e-16_ohm_m2": 14.4, "lowest_plasma_frequency_eV": 4.47, "highest_plasma_frequency_eV": 5.17, "resistivity_times_mean_free_path_along_best_axis_1e-16_ohm_m2": 12.3, "resistivity_times_mean_free_path_along_worst_axis_1e-16_ohm_m2": 16.9}, "structure": {"cell": {"a": 10.65, "b": 2.905, "c": 5.889, "beta": 105.91}, "sites": [["Mn", "2a", 0, 0, 0], ["Pd", "4i", 0.3439, 0, 0.1798], ["Pd", "4i", 0.3476, 0, 0.6654], ["Al", "2c", 0, 0, 0.5]], "relaxed_in": "r²SCAN", "starting_structure": "a calculated one from the Alexandria database"}, "ground_state": {"method": "r²SCAN", "program": "dft", "energy_above_hull_meV_per_atom": 31, "magnetic_order": "antiferromagnetic"}, "notes_on_the_results": {"notes": ["The plasma frequency is 5.17 eV at 22° from [101], 4.90 along b and 4.47 at 11° from [10−1], with a root mean square of 4.85. On their own k-mesh, these sums have 0.31 states per eV and atom at the Fermi level.", "The resistivity times λ is 12.3 × 10⁻¹⁶ Ω m² at 16° from [101], 14.9 along b and 16.9 at 17° from [10−1], with a harmonic mean of 14.4.", "The remaining notes are on the crystal's structure and ground state.", "In its magnetic order, a distortion strains the crystal by up to 0.2%, which is averaged out in the structure that is given."]}, "run_times": {"this_property": ["r²SCAN single point with band energies, 53 runs (12 atoms, 567 k-points, spin-polarised): from 30 s (bands at 244 k-points) to 87 s (bands at 326 k-points) on 16 vCPUs, summing to 40 min.", "BoltzTraP2, band interpolation and Boltzmann transport, 3 runs (12 atoms, 10 bands): from 10 s (244 irreducible k-points) to 22 s (1,730 irreducible k-points) on 4 vCPUs (AMD EPYC), summing to 44 s.", "BoltzTraP2, band interpolation and Boltzmann transport, 2 runs (12 atoms, 10 bands): 54 s (4,808 irreducible k-points) and 8.3 min (13,300 irreducible k-points) on 32 vCPUs (Intel Xeon).", "Together these used 16 vCPU-hours."]}}